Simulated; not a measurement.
{"material": "amorphous Si₆₈Nb₂₇La₅ oxide", "family": "optical oxide films and glasses", "design": {"base": "Si", "second": "Nb", "second_percent": 27, "third": "La", "third_percent": 5, "fourth": null, "fourth_percent": 0}, "nominal_atomic_percent": {"La": 1.61, "Nb": 8.68, "O": 67.85, "Si": 21.86}, "method": "One cell of this glass, which learned potentials quenched from the melt and DFT then relaxed. One cell's values scatter about the glass's. Springs kept the hot anions from pairing. So fast a quench leaves more disorder than a real glass has, and the composition may really crystallise or unmix. VASP then calculated the cells in r²SCAN+rVV10 at one k-point, without spin. A cell counts as relaxed if no force is over 0.15 eV/Å. A learned potential proposes how the ions follow a strain or a field, and directions in which it slides are pinned. That can leave one cell's modulus a fifth too high. The moduli are Voigt's averages, an upper bound. Neighbours are counted within 1.32 times the cation's usual distance to its three nearest anions, and their means are over the cations. The mean bond length averages each kind of bond's median. The formation energy is from the elements' crystals and molecules, whose runs had their own cutoff and k-meshes, with no correction. The electrons' responses are plain r²SCAN's. The spectrum is of independent electrons on a finer mesh, with the empty bands raised by HSE06's shift. Tauc's line is fitted where α is 30,000 to 200,000 per cm, and no gap is given where it ends well below the cells' lowest transitions. The index is at 633 nm, from ε∞ in a finite field, with that spectrum's dispersion.", "check_against_measurements": {"summary": "Against measurements on dense films and bulk glasses of oxides and oxynitrides, this method's mean error, and its root-mean-square error in a change, were: density 1% low and 5% (45 cases); Young's modulus 18% low and 21% (29 cases); index 1% high and 3% (34 cases); dielectric constant κ 3% low and 37% (76 cases); Tauc gap 13% low and 23% (31 cases, and 1 with no value). Over amorphous materials of all sorts, they were 1% high and 2% for 50 bond lengths, and 1% high and 13% for 53 coordination numbers. No formation energy or thermal conductivity was compared.", "properties": {"density": {"bar": "met", "least_change_taken_as_resolved": "12%"}, "Young's modulus": {"bar": "missed, with an error in a change of 21% (23% among films), against a bar of 11% and 64% for predicting no change", "least_change_taken_as_resolved": "26%"}, "refractive index": {"bar": "missed, with an error in a change of 4.1% among films, against a bar of 3.5% and 19% for predicting no change", "least_change_taken_as_resolved": "7%"}, "dielectric constant κ": {"bar": "missed, with an error in a change of 37% (45% among films), against a bar of 15% and 90% for predicting no change", "least_change_taken_as_resolved": "57%"}, "Tauc gap": {"bar": "missed, with an error in a change of 23%, against a bar of 9% and 39% for predicting no change", "least_change_taken_as_resolved": "26%"}, "mean bond length": {"bar": "missed, with an error in a change of 2.7% among films, against a bar of 2% and 22% for predicting no change", "least_change_taken_as_resolved": "4%"}, "mean coordination number": {"bar": "missed, with an error in a change of 13% (15% among films), against a bar of 10% and 69% for predicting no change", "least_change_taken_as_resolved": "17%"}}}, "atoms_in_the_cell": {"La": 2, "Nb": 8, "O": 65, "Si": 21}, "density_g_per_cm3": 3.166, "youngs_modulus_gpa": 54.129, "mean_coordination": 4.323, "mean_bond_length_angstrom": 1.781, "formation_energy_ev_per_atom": -2.99, "static_dielectric_constant": 8.172, "refractive_index": 1.699, "tauc_gap_ev": 4.939, "bulk_modulus_gpa": 39.883, "shear_modulus_gpa": 21.247, "electronic_dielectric_constant": 2.813, "hse06_gap_between_levels_at_gamma_ev": 4.871, "failures": [], "structure_from_the_learned_potential": {"cubic_cell_side_angstrom": 11.221, "positions_angstrom": {"La": [[5.612, 0.09, 10.05], [10.754, 3.996, 8.99]], "Nb": [[7.015, 3.115, 4.963], [2.217, 2.976, 0.559], [5.587, 3.916, 10.764], [7.522, 9.063, 7.92], [0.532, 7.167, 6.881], [6.904, 5.371, 7.698], [5.355, 1.832, 2.802], [7.915, 1.991, 8.479]], "O": [[5.911, 9.465, 8.523], [3.307, 9.167, 8.073], [5.576, 2.885, 1.255], [7.573, 0.19, 8.607], [9.29, 5.538, 2.157], [8.165, 9.77, 6.266], [4.424, 5.6, 2.298], [10.441, 9.939, 4.904], [9.708, 5.083, 10.753], [6.025, 8.315, 4.882], [1.72, 2.306, 2.314], [2.302, 6.799, 7.734], [10.825, 9.84, 2.36], [2.117, 2.377, 7.676], [2.407, 4.755, 3.908], [3.802, 3.675, 10.693], [1.156, 9.021, 6.672], [0.955, 2.747, 10.621], [1.37, 10.273, 0.428], [7.41, 7.177, 7.571], [8.457, 3.96, 4.138], [5.804, 0.227, 1.545], [2.002, 0.167, 9.311], [7.436, 2.212, 6.534], [10.97, 6.155, 8.139], [4.759, 7.247, 6.944], [8.256, 4.248, 8.154], [6.647, 7.071, 2.646], [6.194, 5.485, 0.471], [8.754, 7.456, 0.483], [6.882, 1.46, 3.848], [5.375, 3.368, 3.994], [2.332, 7.455, 0.006], [4.873, 7.794, 0.863], [8.574, 8.033, 4.315], [7.191, 9.673, 2.935], [10.097, 9.709, 11.115], [9.411, 2.093, 9.387], [2.603, 0.079, 6.745], [3.158, 1.106, 0.236], [10.774, 0.836, 0.95], [0.736, 6.481, 5.108], [10.182, 0.92, 3.522], [9.587, 2.97, 2.004], [10.803, 2.422, 7.022], [9.989, 7.94, 6.526], [3.59, 9.186, 5.505], [3.709, 1.212, 3.499], [1.59, 2.112, 5.014], [1.146, 4.279, 6.194], [4.284, 7.37, 9.587], [6.427, 4.696, 6.042], [1.386, 11.169, 3.691], [11.025, 4.352, 3.808], [3.684, 9.771, 10.787], [6.59, 2.466, 9.871], [4.325, 1.1, 8.58], [0.001, 6.794, 0.92], [3.908, 6.814, 4.506], [7.453, 9.789, 0.312], [8.6, 8.768, 9.399], [5.702, 4.899, 9.043], [2.152, 6.911, 2.501], [1.856, 4.88, 0.853], [8.338, 0.595, 1.677]], "Si": [[3.647, 7.582, 8.114], [2.807, 0.969, 8.104], [9.735, 6.145, 0.696], [7.106, 8.239, 3.676], [2.085, 1.421, 3.652], [2.604, 9.701, 6.706], [5.572, 6.501, 1.58], [2.508, 10.994, 10.795], [1.007, 4.928, 4.723], [1.034, 2.656, 6.457], [11.039, 10.759, 3.685], [9.325, 8.925, 5.464], [4.575, 7.908, 5.447], [8.736, 8.887, 10.993], [3.768, 8.111, 10.936], [11.079, 10.463, 0.887], [1.559, 6.479, 1.049], [3.225, 6.012, 3.314], [7.212, 10.671, 1.693], [9.702, 1.378, 2.039], [9.626, 4.236, 3.02]]}}, "structure_relaxed_by_dft": {"cubic_cell_side_angstrom": 11.161, "positions_angstrom": {"La": [[5.608, 0.417, 9.957], [10.578, 4.26, 9.229]], "Nb": [[6.917, 3.051, 4.948], [2.415, 3.032, 0.473], [5.566, 4.076, 10.612], [7.62, 9.208, 7.811], [0.499, 7.251, 7.092], [7.072, 5.618, 7.531], [5.19, 1.886, 2.742], [9.019, 1.095, 7.284]], "O": [[6.033, 9.847, 8.257], [3.395, 9.139, 8.119], [4.78, 3.023, 1.392], [8.429, 10.984, 8.511], [9.057, 5.565, 2.248], [8.403, 10.051, 6.133], [4.292, 5.53, 2.488], [10.607, 9.673, 4.694], [9.427, 5.203, 10.829], [5.914, 8.407, 4.909], [1.897, 2.246, 2.207], [2.338, 6.791, 7.726], [10.643, 9.767, 2.11], [1.746, 2.213, 7.59], [2.295, 4.648, 4.274], [3.757, 3.785, 10.35], [1.119, 9.088, 6.897], [1.062, 2.844, 10.529], [1.277, 10.242, 0.278], [7.342, 7.449, 7.095], [8.382, 3.977, 4.22], [5.745, 0.366, 1.447], [2.041, 0.09, 9.189], [7.549, 1.862, 6.311], [11.034, 6.447, 8.558], [4.809, 7.216, 7.041], [8.688, 4.987, 7.808], [6.552, 6.975, 2.839], [6.17, 5.383, 0.731], [8.702, 7.613, 0.717], [6.962, 1.712, 3.522], [5.173, 3.205, 4.228], [2.313, 7.461, 0.263], [4.844, 7.709, 1.029], [8.485, 8.074, 4.334], [7.015, 9.631, 2.869], [9.898, 9.752, 10.79], [9.375, 2.36, 8.453], [2.713, 0.086, 6.681], [3.228, 1.075, 0.098], [10.647, 0.9, 0.821], [0.568, 6.223, 5.49], [10.166, 0.836, 3.434], [9.418, 2.954, 2.019], [10.741, 1.168, 6.382], [9.91, 8.017, 6.602], [3.456, 9.025, 5.541], [3.754, 0.94, 3.506], [1.666, 1.939, 4.856], [0.394, 3.746, 6.108], [4.239, 7.299, 9.685], [6.468, 4.601, 6.094], [1.416, 10.977, 3.404], [10.931, 4.402, 3.648], [3.702, 9.702, 10.805], [6.493, 2.546, 10.387], [4.244, 1.373, 8.479], [11.13, 6.692, 1.05], [3.903, 6.646, 4.704], [7.272, 9.791, 0.223], [8.232, 8.358, 9.4], [6.064, 5.075, 9.058], [2.007, 6.759, 2.774], [1.93, 4.869, 0.953], [8.303, 0.507, 1.623]], "Si": [[3.68, 7.541, 8.186], [2.762, 1.007, 8.035], [9.574, 6.242, 0.866], [7.001, 8.252, 3.717], [2.156, 1.262, 3.476], [2.619, 9.652, 6.78], [5.476, 6.397, 1.783], [2.526, 10.897, 10.695], [0.772, 4.746, 4.862], [0.857, 2.179, 6.222], [11.012, 10.589, 3.461], [9.367, 8.933, 5.399], [4.548, 7.835, 5.533], [8.55, 8.861, 10.884], [3.757, 8.064, 11.044], [10.905, 10.454, 0.658], [1.535, 6.423, 1.247], [3.117, 5.863, 3.564], [7.081, 10.639, 1.632], [9.605, 1.364, 1.991], [9.456, 4.231, 3.027]]}}, "run_times": ["melt and quench on the learned potential PET-MAD-S 1.6 (with VASP's single points, to correct its pressure), 6 runs (96 to 100 atoms): 4,850 to 5,564 s each on 4 vCPUs (AMD EPYC, Intel Xeon).", "r²SCAN+rVV10 relaxation in VASP, 6 runs (96 to 100 atoms): 460 to 1,530 s each on 16 vCPUs (AMD EPYC, Intel Xeon).", "r²SCAN response to a field in VASP, 4 runs (96 to 100 atoms): 2,442 to 6,487 s each on 16 vCPUs (AMD EPYC).", "r²SCAN response to a field in VASP (again, by damped steps, as the Born charges had missed their sum rule), 3 runs (99 to 100 atoms): 1,893 to 5,997 s each on 16 vCPUs (AMD EPYC, Intel Xeon).", "r²SCAN+rVV10 force constants in VASP, 4 runs (96 to 100 atoms): 515 to 1,089 s each on 16 vCPUs (AMD EPYC).", "r²SCAN+rVV10 elastic constants in VASP, 6 runs (96 to 100 atoms): 871 to 1,275 s each on 16 vCPUs (AMD EPYC, Intel Xeon).", "HSE06 levels in VASP, 4 runs (96 to 100 atoms): 202 to 376 s each on 16 vCPUs (AMD EPYC, Intel Xeon).", "r²SCAN optical spectrum in VASP, 4 runs (96 to 100 atoms): 651 to 1,200 s each on 16 vCPUs (AMD EPYC)."]}